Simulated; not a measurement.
{"formula": "CoSi", "space_group": "Pm-3m", "property": "magnetocrystalline anisotropy and orbital moments", "method": {"name": "r²SCAN with spin–orbit coupling, by second variation with a local stand-in for r²SCAN's exchange–correlation kernel in the spins' response", "program": "dft", "known_error": "We haven't tested its orbital moments against measurements."}, "notes": ["Orbital moments are means over a site's atoms, within atomic spheres, in second variation, and positive where parallel to the atom's spin.", "The finest k-mesh has 2,048 points, with 27 empty bands and a smearing of 0.1 eV.", "The remaining notes are on the crystal's structure and ground state.", "A real form can lie above another if it is made at high pressure or temperature. DFT can also misrank two forms, as r²SCAN puts rutile above anatase, and hcp Co above bcc.", "r²SCAN puts the magnetic metals Cr, Fe and Co too low in energy beside many of their compounds, so one that has been made can seem unstable, most of all where that element is among its competing phases.", "r²SCAN can give a metal moments that are too large, or that the real one lacks, and can choose the wrong order."], "caution": "The crystal's structure or ground state is in some doubt; see the notes after the results.", "values": {"anisotropy_constant_MJ_per_m3": null, "spin_magnetisation_T": 0.52, "orbital_moments_μB": {"spins along a": {"Co": 0.016, "Si": 0.003}}}, "structure": {"cell": {"a": 2.763}, "sites": [["Co", "1a", 0, 0, 0], ["Si", "1b", 0.5, 0.5, 0.5]], "relaxed_in": "r²SCAN", "starting_structure": "a calculated one from the Materials Project"}, "ground_state": {"method": "r²SCAN", "program": "dft", "energy_above_hull_meV_per_atom": 154, "magnetic_order": "ferromagnetic"}, "notes_on_the_results": {"notes": ["Spin–orbit coupling is added to the collinear state by second variation. In r²SCAN the spin moments within atomic spheres are Co 0.97 μB.", "The crystal and its order are cubic, so to second order in the coupling no direction is favoured. The fourth-order constant that is left isn't calculated. In a metal it is usually some hundredths of a MJ/m³, but can be much more where an atom has a large orbital moment.", "The remaining notes are on the crystal's structure and ground state.", "The crystal lies 154 meV per atom above another structure of this formula, a measured one (COD 1010036) in space group P2_13."]}, "run_times": {"this_property": ["r²SCAN single point with force-theorem magnetic anisotropy (2 atoms, 2,048 k-points, spin-polarised): 8 s on 4 vCPUs (Intel Xeon)."]}}